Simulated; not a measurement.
{"formula": "Ba2LaInTe5", "space_group": "Cmc2_1", "property": "Bader charges", "method": {"name": "r²SCAN+rVV10, with Bader's analysis of the density", "program": "our DFT code", "known_error": "In our tests on over 100 crystals, our DFT code's and VASP's mean charges of an element differed by 0.01 e in the median, and by about 0.3 e at most, in perchlorates, where our DFT code's match a calculation with all the electrons."}, "notes": ["Sites are numbered by element in the order of the structure's list, and are given only where an element's atoms differ by 0.05 e or more.", "A Bader charge is not an oxidation state: in a salt it's usually smaller, and in an alloy it also counts how the atoms share the space.", "Our own script averages the atoms' charges, and gives any maximum of the density on a bond between two like atoms of a non-metal or metalloid to those atoms.", "The values leave out spin–orbit coupling.", "The remaining notes are on the crystal's structure and ground state.", "Without spin–orbit coupling, a narrow gap in r²SCAN+rVV10 of a compound of Sb, Te, Hg or Tl can be too wide as well as too narrow.", "With spin–orbit coupling a gap in r²SCAN+rVV10 is usually too narrow, so it needn't be nearer the real one than the gap without."], "values": {"mean_charges_e": {"Ba": 1.42, "La": 1.73, "In": 0.77, "Te": -1.07}, "charges_of_unlike_sites_e": {"Te1": -0.74, "Te2": -1.23, "Te3": -1.1, "Te4": -1.29, "Te5": -0.97}, "mean_basin_volumes_Å3": {"Ba": 28.9, "La": 23.6, "In": 23.6, "Te": 46.4}}, "structure": {"cell": {"a": 4.631, "b": 20.497, "c": 14.202}, "sites": [["Ba", "4a", 0, 0.1173, 0], ["Ba", "4a", 0, 0.1267, 0.3629], ["La", "4a", 0, 0.2083, 0.664], ["In", "4a", 0, 0.4439, 0.2479], ["Te", "4a", 0, 0.0449, 0.6323], ["Te", "4a", 0, 0.2929, 0.0118], ["Te", "4a", 0, 0.3129, 0.3241], ["Te", "4a", 0, 0.3604, 0.6796], ["Te", "4a", 0, 0.496, 0.9203]], "relaxed_in": "r²SCAN+rVV10", "starting_structure": "a calculated one from the Alexandria database"}, "ground_state": {"method": "r²SCAN+rVV10", "program": "our DFT code", "energy_above_hull_meV_per_atom": 0, "magnetic_order": "none"}, "run_times": {"this_property": ["Our DFT code, r²SCAN+rVV10 single point with Bader charges (18 atoms, 81 k-points): 37 s on 16 vCPUs (AMD EPYC)."]}}